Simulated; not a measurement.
{"formula": "HfAgAuZn", "space_group": "F-43m", "property": "plasma frequency and Fermi velocity", "method": {"name": "r²SCAN", "program": "The DFT code and BoltzTraP2 26.3.1", "known_error": "In our tests on 28 metals, its plasma frequencies missed the measured ones by 13% in the median and were mostly too high, most of all in the magnets Fe and FeSn, at 1.7 and 2.6 times the measured."}, "notes": ["BoltzTraP2 interpolated the bands from 104 irreducible k-points. The sums over the Fermi surface are at 300 K, without spin–orbit coupling. The plasma frequency is Drude's, unscreened. All electrons are taken to have one mean free path λ, which isn't calculated. Correlations that make electrons heavier are left out."], "structure": {"cell": {"a": 6.519}, "sites": [["Hf", "4a", 0, 0, 0], ["Ag", "4c", 0.25, 0.25, 0.25], ["Au", "4d", 0.75, 0.75, 0.75], ["Zn", "4b", 0.5, 0.5, 0.5]], "relaxed_in": "r²SCAN", "starting_structure": "a calculated one from the Alexandria database"}, "values": {"plasma_frequency_eV": 4.93, "rms_fermi_velocity_1e5_m_per_s": 7.04, "resistivity_times_mean_free_path_1e-16_ohm_m2": 14.6}, "ground_state": {"method": "r²SCAN", "program": "dft", "energy_above_hull_meV_per_atom": 91, "magnetic_order": "none"}, "notes_on_the_results": {"notes": ["On their own k-mesh, these sums have 0.32 states per eV and atom at the Fermi level."]}, "run_times": {"this_property": ["r²SCAN single point with band energies, 3 runs (4 atoms, 9×9×9 k-mesh): from 8 s (bands at 45 k-points) to 22 s (bands at 320 k-points) on 4 vCPUs (AMD EPYC), summing to 39 s.", "BoltzTraP2, band interpolation and Boltzmann transport, 2 runs (4 atoms, 3 bands): 8 s (45 irreducible k-points) and 9 s (104 irreducible k-points) on 4 vCPUs (Intel Xeon).", "Together these used 3.7 vCPU-minutes."]}}